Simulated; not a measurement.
{"formula": "Y5In2Ga", "space_group": "Pbam", "property": "electric field gradients and quadrupole couplings", "method": {"name": "r²SCAN", "program": "dft", "known_error": "In our tests on 74 crystals, 83 quadrupole couplings of various elements lay typically 10% from the measured ones, and within 25% four times in five, though small ones can be far off."}, "notes": ["The gradients are for atoms at rest. Vzz is the tensor's principal value of largest size. A coupling is the size of eQVzz/h, for the isotope's tabulated quadrupole moment Q (Stone, IAEA, INDC(NDS)-0833, 2021). A site's number counts its element's sites in the structure's order.", "Spin–orbit coupling is left out, which can move the gradients at and beside In. In our tests it moved some heavy elements' by next to nothing, and Bi's in Bi₂Se₃ by over half."], "caution": "Some of these results are doubtful; see the notes after them.", "values": {"sites": {"Y1": {"Vzz_1e21_V_per_m2": 6.42, "asymmetry": 0.81}, "Y2": {"Vzz_1e21_V_per_m2": -2.01, "asymmetry": 0.85}, "Y3": {"Vzz_1e21_V_per_m2": 3.26, "asymmetry": 0.22}, "In": {"Vzz_1e21_V_per_m2": 12.0, "asymmetry": 0.16, "isotope": "115In", "quadrupole_coupling_size_MHz": 223, "highest_NQR_line_MHz": 37.1}, "Ga": {"Vzz_1e21_V_per_m2": 5.28, "asymmetry": 0.52, "Vzz_axis": "at 80° to its shortest bond (to Y)", "isotope": "69Ga", "quadrupole_coupling_size_MHz": 21.8, "highest_NQR_line_MHz": 11.4}}}, "structure": {"cell": {"a": 6.883, "b": 12.847, "c": 4.997}, "sites": [["Y", "2a", 0, 0, 0], ["Y", "4g", 0.1344, 0.2797, 0], ["Y", "4h", 0.1676, 0.5923, 0.5], ["In", "4h", 0.1115, 0.8434, 0.5], ["Ga", "2c", 0, 0.5, 0]], "relaxed_in": "r²SCAN", "starting_structure": "a calculated one from the Alexandria database"}, "ground_state": {"method": "r²SCAN", "program": "dft", "energy_above_hull_meV_per_atom": 41, "magnetic_order": "none"}, "notes_on_the_results": {"notes": ["By Löwdin's projections, Ga's p orbital along the axis of Vzz holds 0.88 electrons, and the two across it 0.90 each on average. These counts move charge from anions to cations, so they compare only between sites with like neighbours, and to about 0.03 electron. In our tests an imbalance of under 0.2 electron followed the gradient poorly.", "At Y1, Y2, Y3 and In, a coarser mesh of k-points may change the gradient by up to a quarter, or by 0.04 × 10²¹ V/m² where it is small.", "Where the asymmetry is near 1, Vzz's sign and axis say little."]}, "run_times": {"this_property": ["r²SCAN single point with electric field gradients, 2 runs (16 atoms): 14 s (210 k-points) and 23 s (448 k-points) on 16 vCPUs (AMD EPYC).", "r²SCAN single point (16 atoms, 210 k-points): 20 s on 16 vCPUs (AMD EPYC).", "Together these used 15 vCPU-minutes."]}}